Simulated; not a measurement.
{"material": "amorphous Si₆₂Al₁₉Ba₁₀Y₉ oxynitride with 47% N", "family": "silicate glasses and oxynitrides", "design": {"base": "Si", "second": "Ba", "second_percent": 10, "third": "Al", "third_percent": 19, "fourth": "Y", "fourth_percent": 9, "nitrogen": 47}, "nominal_atomic_percent": {"Al": 7.83, "Ba": 4.12, "N": 27.62, "O": 31.15, "Si": 25.57, "Y": 3.71}, "method": "One cell of this glass, which learned potentials quenched from the melt and DFT then relaxed. One cell's values scatter about the glass's. Springs kept the hot anions from pairing. So fast a quench leaves more disorder than a real glass has, and the composition may really crystallise or unmix. VASP then calculated the cells in r²SCAN+rVV10 at one k-point, without spin. A cell counts as relaxed if no force is over 0.15 eV/Å. A learned potential proposes how the ions follow a strain or a field, and directions in which it slides are pinned. That can leave one cell's modulus a fifth too high. The moduli are Voigt's averages, an upper bound. Neighbours are counted within 1.32 times the cation's usual distance to its three nearest anions, and their means are over the cations. The mean bond length averages each kind of bond's median. The formation energy is from the elements' crystals and molecules, whose runs had their own cutoff and k-meshes, with no correction. The electrons' responses are plain r²SCAN's. The spectrum is of independent electrons on a finer mesh, with the empty bands raised by HSE06's shift. Tauc's line is fitted where α is 30,000 to 200,000 per cm, and no gap is given where it ends well below the cells' lowest transitions. The index is at 633 nm, from ε∞ in a finite field, with that spectrum's dispersion.", "check_against_measurements": {"summary": "Against measurements on dense films and bulk glasses of oxides and oxynitrides, this method's mean error, and its root-mean-square error in a change, were: density 1% low and 5% (45 cases); Young's modulus 18% low and 21% (29 cases); index 1% high and 3% (34 cases); dielectric constant κ 3% low and 37% (76 cases); Tauc gap 13% low and 23% (31 cases, and 1 with no value). Over amorphous materials of all sorts, they were 1% high and 2% for 50 bond lengths, and 1% high and 13% for 53 coordination numbers. No formation energy or thermal conductivity was compared.", "properties": {"density": {"bar": "met", "least_change_taken_as_resolved": "12%"}, "Young's modulus": {"bar": "missed, with an error in a change of 21% (23% among films), against a bar of 11% and 64% for predicting no change", "least_change_taken_as_resolved": "26%"}, "refractive index": {"bar": "missed, with an error in a change of 4.1% among films, against a bar of 3.5% and 19% for predicting no change", "least_change_taken_as_resolved": "7%"}, "dielectric constant κ": {"bar": "missed, with an error in a change of 37% (45% among films), against a bar of 15% and 90% for predicting no change", "least_change_taken_as_resolved": "57%"}, "Tauc gap": {"bar": "missed, with an error in a change of 23%, against a bar of 9% and 39% for predicting no change", "least_change_taken_as_resolved": "26%"}, "mean bond length": {"bar": "missed, with an error in a change of 2.7% among films, against a bar of 2% and 22% for predicting no change", "least_change_taken_as_resolved": "4%"}, "mean coordination number": {"bar": "missed, with an error in a change of 13% (15% among films), against a bar of 10% and 69% for predicting no change", "least_change_taken_as_resolved": "17%"}}}, "atoms_in_the_cell": {"Al": 8, "Ba": 4, "N": 27, "O": 30, "Si": 25, "Y": 3}, "density_g_per_cm3": 3.591, "youngs_modulus_gpa": 138.571, "mean_coordination": 4.75, "mean_bond_length_angstrom": 2.036, "formation_energy_ev_per_atom": -2.195, "bulk_modulus_gpa": 97.564, "shear_modulus_gpa": 54.845, "failures": [], "structure_from_the_learned_potential": {"cubic_cell_side_angstrom": 10.628, "positions_angstrom": {"Al": [[6.433, 1.176, 6.495], [5.81, 8.649, 5.818], [8.29, 5.385, 7.494], [1.241, 6.657, 4.283], [8.105, 3.157, 5.68], [7.093, 2.696, 8.768], [8.039, 8.522, 3.716], [3.797, 6.824, 10.444]], "Ba": [[8.373, 8.281, 10.344], [7.572, 1.314, 1.805], [3.305, 0.32, 1.454], [0.726, 2.648, 3.364]], "N": [[5.681, 1.601, 8.294], [10.247, 2.896, 8.226], [4.115, 1.721, 4.357], [9.937, 2.722, 5.794], [0.809, 8.07, 8.336], [5.383, 6.386, 9.409], [3.161, 6.385, 3.864], [0.752, 0.113, 2.131], [1.877, 3.668, 6.527], [4.044, 5.451, 1.088], [5.738, 3.344, 2.272], [10.148, 5.463, 7.24], [5.317, 7.309, 4.582], [3.053, 1.091, 8.666], [1.971, 7.215, 0.142], [0.943, 8.521, 3.968], [1.25, 5.834, 2.345], [7.031, 7.952, 2.283], [1.388, 9.998, 10.124], [0.465, 0.448, 7.689], [3.497, 9.492, 4.118], [8.317, 0.751, 6.884], [5.308, 10.442, 5.946], [3.192, 3.645, 2.611], [0.55, 1.661, 10.365], [4.172, 5.667, 6.741], [5.738, 10.38, 2.948]], "O": [[7.675, 3.666, 7.362], [8.063, 5.709, 9.19], [4.361, 8.175, 1.969], [6.795, 2.205, 5.128], [5.069, 8.095, 7.305], [9.274, 10.435, 0.402], [0.125, 5.215, 4.536], [8.05, 4.71, 4.855], [5.86, 9.652, 0.318], [4.154, 2.576, 0.073], [9.536, 3.634, 0.42], [5.038, 4.555, 4.456], [7.396, 5.503, 0.831], [10.491, 8.183, 1.615], [8.973, 4.829, 2.576], [8.748, 6.957, 4.035], [1.524, 6.821, 6.025], [3.834, 3.711, 8.409], [1.984, 9.439, 6.388], [7.531, 8.973, 5.439], [6.836, 6.266, 6.975], [8.335, 1.933, 9.725], [1.492, 0.602, 4.758], [10.004, 6.164, 0.385], [7.364, 9.222, 8.05], [3.551, 8.477, 9.46], [6.306, 3.819, 9.859], [9.769, 9.04, 6.584], [2.016, 5.678, 8.344], [9.165, 9.769, 3.316]], "Si": [[9.837, 2.57, 9.818], [4.012, 7.942, 3.581], [1.909, 9.657, 4.749], [4.229, 2.272, 9.032], [1.439, 0.795, 9.129], [4.367, 5.921, 5.089], [2.849, 5.345, 2.388], [4.428, 3.745, 1.24], [0.703, 6.841, 1.148], [9.82, 1.567, 7.131], [1.889, 8.446, 9.642], [9.013, 5.047, 0.951], [4.803, 0.14, 4.316], [2.933, 4.656, 7.446], [5.854, 9.059, 1.869], [4.615, 3.144, 3.592], [0.583, 9.39, 7.246], [0.167, 3.865, 6.874], [0.028, 9.354, 2.795], [9.268, 5.467, 4.103], [6.664, 5.371, 9.93], [8.279, 9.671, 6.791], [0.876, 6.529, 7.458], [5.396, 6.533, 7.674], [0.193, 0.14, 0.552]], "Y": [[6.624, 5.741, 2.995], [5.244, 9.803, 8.734], [2.72, 1.49, 6.305]]}}, "structure_relaxed_by_dft": {"cubic_cell_side_angstrom": 10.623, "positions_angstrom": {"Al": [[6.446, 1.161, 6.49], [5.839, 8.626, 5.86], [8.261, 5.402, 7.486], [1.232, 6.655, 4.276], [8.083, 3.178, 5.677], [7.083, 2.712, 8.776], [8.045, 8.513, 3.696], [3.831, 6.872, 10.51]], "Ba": [[8.385, 8.304, 10.325], [7.69, 1.33, 1.998], [3.315, 0.319, 1.428], [0.741, 2.676, 3.375]], "N": [[5.682, 1.612, 8.266], [10.237, 2.886, 8.199], [4.13, 1.718, 4.364], [9.903, 2.718, 5.774], [0.813, 8.054, 8.332], [5.37, 6.414, 9.419], [3.166, 6.385, 3.872], [0.748, 0.137, 2.145], [1.854, 3.657, 6.479], [4.093, 5.473, 1.132], [5.749, 3.321, 2.271], [10.109, 5.465, 7.212], [5.323, 7.316, 4.598], [3.073, 1.042, 8.691], [1.972, 7.183, 0.142], [0.948, 8.521, 3.97], [1.254, 5.829, 2.358], [7.046, 7.957, 2.253], [1.351, 9.973, 10.131], [0.476, 0.44, 7.681], [3.504, 9.495, 4.111], [8.325, 0.717, 6.884], [5.326, 10.421, 5.942], [3.203, 3.645, 2.611], [0.547, 1.654, 10.345], [4.155, 5.648, 6.742], [5.741, 10.384, 2.934]], "O": [[7.662, 3.677, 7.36], [8.056, 5.715, 9.19], [4.37, 8.174, 1.966], [6.815, 2.182, 5.111], [4.995, 8.087, 7.301], [9.245, 10.465, 0.448], [0.117, 5.207, 4.527], [8.024, 4.718, 4.84], [5.851, 9.646, 0.293], [4.14, 2.594, 0.061], [9.57, 3.647, 0.416], [5.037, 4.552, 4.454], [7.378, 5.491, 0.828], [10.506, 8.197, 1.612], [8.951, 4.809, 2.566], [8.763, 6.958, 4.001], [1.51, 6.811, 6.017], [3.796, 3.664, 8.359], [2.005, 9.426, 6.389], [7.542, 8.958, 5.407], [6.804, 6.287, 6.977], [8.326, 1.962, 9.731], [1.497, 0.606, 4.775], [9.982, 6.182, 0.401], [7.336, 9.159, 7.989], [3.548, 8.506, 9.512], [6.267, 3.842, 9.837], [9.785, 9.021, 6.563], [1.972, 5.632, 8.324], [9.166, 9.775, 3.329]], "Si": [[9.838, 2.577, 9.8], [4.023, 7.943, 3.587], [1.92, 9.65, 4.749], [4.235, 2.259, 9.021], [1.442, 0.771, 9.13], [4.376, 5.922, 5.094], [2.863, 5.347, 2.4], [4.442, 3.748, 1.241], [0.703, 6.833, 1.156], [9.815, 1.55, 7.11], [1.881, 8.426, 9.655], [9.0, 5.043, 0.938], [4.814, 0.134, 4.318], [2.905, 4.638, 7.414], [5.87, 9.07, 1.849], [4.629, 3.132, 3.592], [0.598, 9.373, 7.241], [0.145, 3.866, 6.847], [0.037, 9.361, 2.802], [9.253, 5.46, 4.089], [6.645, 5.388, 9.92], [8.288, 9.642, 6.764], [0.851, 6.514, 7.448], [5.355, 6.536, 7.686], [0.18, 0.156, 0.565]], "Y": [[6.601, 5.736, 2.971], [5.205, 9.805, 8.719], [2.739, 1.487, 6.308]]}}, "run_times": ["melt and quench on the learned potential PET-MAD-S 1.6 (with VASP's single points, to correct its pressure), 6 runs (97 to 102 atoms): 5,155 to 8,847 s each on 4 vCPUs (AMD EPYC).", "r²SCAN+rVV10 relaxation in VASP, 6 runs (97 to 102 atoms): 257 to 3,321 s each on 16 vCPUs (AMD EPYC, Intel Xeon).", "r²SCAN response to a field in VASP, 4 runs (97 to 102 atoms): 1,005 to 1,942 s each on 16 vCPUs (AMD EPYC).", "r²SCAN+rVV10 force constants in VASP, 4 runs (97 to 102 atoms): 368 to 614 s each on 16 vCPUs (AMD EPYC).", "r²SCAN+rVV10 elastic constants in VASP, 6 runs (97 to 102 atoms): 789 to 1,074 s each on 16 vCPUs (AMD EPYC).", "HSE06 levels in VASP, 4 runs (97 to 102 atoms): 121 to 178 s each on 16 vCPUs (AMD EPYC, Intel Xeon).", "r²SCAN optical spectrum in VASP, 4 runs (97 to 102 atoms): 350 to 1,069 s each on 16 vCPUs (AMD EPYC, Intel Xeon)."]}